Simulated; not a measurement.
{"formula": "AgZn5Al", "space_group": "C2/c", "property": "electric field gradients and quadrupole couplings", "method": {"name": "r²SCAN", "program": "dft", "known_error": "In our tests on 74 crystals, 83 quadrupole couplings of various elements lay typically 10% from the measured ones, and within 25% four times in five, though small ones can be far off."}, "notes": ["The gradients are for atoms at rest. Vzz is the tensor's principal value of largest size. A coupling is the size of eQVzz/h, for the isotope's tabulated quadrupole moment Q (Stone, IAEA, INDC(NDS)-0833, 2021). A site's number counts its element's sites in the structure's order."], "caution": "Some of these results are doubtful; see the notes after them.", "values": {"sites": {"Ag": {"Vzz_1e21_V_per_m2": 6.42, "asymmetry": 0.37}, "Zn1": {"Vzz_1e21_V_per_m2": 2.9, "asymmetry": 0.3, "isotope": "67Zn", "quadrupole_coupling_size_MHz": 8.54, "highest_NQR_line_MHz": 2.52}, "Zn2": {"Vzz_1e21_V_per_m2": 4.45, "asymmetry": 0.16, "isotope": "67Zn", "quadrupole_coupling_size_MHz": 13.1, "highest_NQR_line_MHz": 3.92}, "Zn3": {"Vzz_1e21_V_per_m2": 2.19, "asymmetry": 0.87, "isotope": "67Zn", "quadrupole_coupling_size_MHz": 6.47, "highest_NQR_line_MHz": 1.75}, "Al": {"Vzz_1e21_V_per_m2": 2.4, "asymmetry": 0.6, "Vzz_axis": "at 89° to its shortest bond (to Zn)", "isotope": "27Al", "quadrupole_coupling_size_MHz": 8.52, "highest_NQR_line_MHz": 2.41}}}, "structure": {"cell": {"a": 8.602, "b": 10.506, "c": 5.089, "beta": 106.86}, "sites": [["Ag", "4c", 0.25, 0.25, 0], ["Zn", "4e", 0, 0.6124, 0.25], ["Zn", "8f", 0.0268, 0.1311, 0.5115], ["Zn", "8f", 0.2503, 0.0066, 0.3652], ["Al", "4e", 0, 0.3531, 0.25]], "relaxed_in": "r²SCAN", "starting_structure": "a calculated one from the Alexandria database"}, "ground_state": {"method": "r²SCAN", "program": "dft", "energy_above_hull_meV_per_atom": 82, "magnetic_order": "none"}, "notes_on_the_results": {"notes": ["By Löwdin's projections, Al's p orbital along the axis of Vzz holds 1.00 electrons, and the two across it 1.13 each on average. These counts move charge from anions to cations, so they compare only between sites with like neighbours, and to about 0.03 electron. In our tests an imbalance of under 0.2 electron followed the gradient poorly.", "At Ag, Zn1, Zn2 and Zn3, a coarser mesh of k-points may change the gradient by up to a quarter, or by 0.04 × 10²¹ V/m² where it is small.", "Where the asymmetry is near 1, Vzz's sign and axis say little."]}, "run_times": {"this_property": ["r²SCAN single point with electric field gradients, 2 runs (14 atoms): 29 s (490 k-points) and 36 s (864 k-points) on 16 vCPUs (Intel Xeon).", "r²SCAN single point (14 atoms, 490 k-points): 33 s on 16 vCPUs (Intel Xeon).", "Together these used 26 vCPU-minutes."]}}